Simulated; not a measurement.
{"formula": "Cd(PF6)Cl", "space_group": "P1", "property": "refractive index and optical absorption", "method": {"name": "r²SCAN+rVV10 by independent particles, moved to HSE06's gap, without excitons, local fields, phonons or spin–orbit coupling", "program": "dft", "known_error": "In our tests on 54 crystals with direct gaps over 1.2 eV, it missed the refractive index measured below the gap by 3% on average, while Abbe numbers were about a quarter too high, and absorption near the edge was often only half the measured."}, "notes": ["The onsets rest on HSE06's gap, which is too narrow in such halides, and leave out excitons, which lower a real edge and so take back part of that error. In our tests on five, that gap lay from 1.5 eV under the measured edge of absorption to 0.3 above it.", "The remaining notes are on the crystal's structure and ground state.", "The gap of a halide in r²SCAN+rVV10 is typically 25 to 35% too narrow, by our tests."], "caution": "The crystal's structure or ground state is in some doubt; see the notes after the results.", "structure": {"cell": {"a": 4.54, "b": 5.089, "c": 5.588, "alpha": 94.49, "beta": 90.52, "gamma": 101.19}, "sites": [["Cd", "1a", 0, 0, 0], ["P", "1a", 0.9729, 0.4374, 0.6193], ["Cl", "1a", 0.4851, 0.9274, 0.1506], ["F", "1a", 0.1095, 0.3414, 0.3707], ["F", "1a", 0.1759, 0.7338, 0.6209], ["F", "1a", 0.2421, 0.3411, 0.7693], ["F", "1a", 0.7077, 0.5251, 0.4842], ["F", "1a", 0.777, 0.1363, 0.6422], ["F", "1a", 0.8438, 0.5276, 0.8831]], "relaxed_in": "r²SCAN+rVV10", "starting_structure": "a calculated one from the Alexandria database"}, "values": {"refractive_index_at_long_wavelengths": 1.55, "electronic_permittivity": 2.41, "refractive_index_at_589_nm": 1.57, "refractive_index_at_589_nm_by_polarisation": {"at 35° from b": 1.51, "at 29° from c": 1.53, "along a": 1.66}, "birefringence_at_long_wavelengths": 0.133, "birefringence_at_589_nm": 0.147, "abbe_number": 54, "onset_of_direct_absorption_at_1_per_μm_eV": 5.25, "onset_above_band_gap_eV": 0.23, "onset_of_direct_absorption_at_10_per_μm_eV": 6.24, "direct_absorption_at_589_nm_per_μm": 0, "efficiency_of_an_ideal_solar_cell_0.5_μm_thick_by_direct_absorption_percent": 0.0}, "ground_state": {"method": "r²SCAN+rVV10", "program": "dft", "energy_above_hull_meV_per_atom": 24, "magnetic_order": "none"}, "notes_on_the_results": {"notes": ["Every transition is moved up by 1.03 eV, which makes the least direct gap 5.08 eV, as in HSE06. The band gap in HSE06 is 5.02 eV, and without phonons nothing is absorbed between the two.", "The transition across r²SCAN+rVV10's least direct gap, at Γ, is weak: its Kane energy 2|p|²/m is 0.45 eV, as a mean over polarisations. The first transition at that point whose mean Kane energy is 1 eV or more lies 1.00 eV higher.", "Some polarisation reaches 1 per μm at 5.10 eV, and at 6.04 eV all of them do, a spread of 0.93 eV. The first polarisation lies nearly perpendicular to the ab plane and the last at 23° from a, 84° apart.", "Up to 12 eV, the mean ε₂, smoothed by 0.1 eV, has peaks of 2.0 at 6.7 eV, 0.64 at 8.8 eV, 1.2 at 9.5 eV and 1.5 at 10.6 eV.", "The remaining notes are on the crystal's structure and ground state.", "The crystal's strongest bonds, judged by their lengths, formed layers before its relaxation, and now form a three-dimensional network."]}, "run_times": {"this_property": ["HSE06 single point with band energies (9 atoms, 48 k-points, bands at 5 k-points): 28 s on 16 vCPUs (Intel Xeon).", "r²SCAN+rVV10 single point with independent-particle optics (9 atoms, 144 k-points, 36-point k-mesh for the optics, 65 bands, k·p interpolation between the k-points): 62 s on 4 vCPUs (Intel Xeon).", "r²SCAN+rVV10 single point with independent-particle optics (9 atoms, 144 k-points, 1 k-point for the optics, 17 empty bands): 57 s on 4 vCPUs (Intel Xeon).", "Together these used 15 vCPU-minutes."]}}